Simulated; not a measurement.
{"formula": "LiPaSb2S6", "space_group": "R3", "property": "orbital make-up of the electronic states", "method": {"name": "r²SCAN+rVV10, with Löwdin's projections of the states", "program": "our DFT code", "known_error": "In our tests on 61 crystals, our DFT code and VASP agreed within 0.05 eV on a centre and 1 point on a share nine times in ten, but another choice of orbitals often changes a share by 10 to 60% of itself, and typically moves a centre by 0.1 eV, or by 0.3 for an early metal's d and 0.7 for a metal's p."}, "notes": ["Our DFT code projects the states on free atoms' orbitals, made orthogonal by Löwdin's method, and our own script averages over energy, so counts and shares are approximate.", "A shell's centre is the mean energy of the middle 80% of its filled states, over all its element's atoms, and its marks are the means around their 10% and 90% points. Its count includes its share of the bonds, so a formally empty shell has one too.", "Energies are from the valence-band top, and states are counted down to −12 eV, or −17 for Pa 6d, Sb 5s, Sb 5p and S 3p. A shell may have gaps between its marks, so its centre is a mean and needn't be a level. Weight in a distant band can pull a mark far out, and the centre too.", "In reality the 5f states of Pa are much changed by spin–orbit coupling and by correlation, which are left out, so their figures are only a rough guide.", "The shares of the highest filled and the lowest empty state are means over any states that are degenerate with them. Those within 0.3 eV can differ, since a flatter band nearby can outweigh that state.", "The rest of the states lies in shells that aren't named, such as most elements' outer s, or in no orbital, as between the atoms. Most metals' empty p shells aren't projected on, so their neighbours' counts and shares take in part of that weight.", "The d shell of Pa is wide enough to take in part of the neighbours' states, so its weight in the filled states can be too high.", "These states are calculated without spin–orbit coupling, which would split Sb 5p.", "The remaining notes are on the crystal's structure and ground state.", "Few compounds of Pa have been made, so a missing competing phase is likelier than usual.", "The gap in r²SCAN+rVV10 is typically 20 to 30% too narrow, by our tests.", "With spin–orbit coupling a gap in r²SCAN+rVV10 is usually too narrow, so it needn't be nearer the real one than the gap without."], "structure": {"cell": {"a": 6.932, "c": 18.166}, "sites": [["Li", "3a", 0, 0, 0], ["Pa", "3a", 0, 0, 0.4886], ["Sb", "3a", 0, 0, 0.3044], ["Sb", "3a", 0, 0, 0.8101], ["S", "9b", 0.0583, 0.6957, 0.0589], ["S", "9b", 0.0634, 0.3535, 0.5623]], "relaxed_in": "r²SCAN+rVV10", "starting_structure": "a calculated one from the Alexandria database"}, "values": {"filled_shells": {"Pa 6d": {"electrons_per_atom": 2.7, "centre_eV": null, "lower_mark_eV": null, "upper_mark_eV": -1.1}, "Pa 5f": {"electrons_per_atom": 1.7, "centre_eV": -1.35, "lower_mark_eV": -3.9, "upper_mark_eV": -0.4}, "Sb 5s": {"electrons_per_atom": 1.9, "centre_eV": -7.79, "lower_mark_eV": -13.0, "upper_mark_eV": -0.7}, "Sb 5p": {"electrons_per_atom": 2.2, "centre_eV": null, "lower_mark_eV": null, "upper_mark_eV": -1.8}, "S 3p": {"electrons_per_atom": 4.6, "centre_eV": -2.16, "lower_mark_eV": -4.4, "upper_mark_eV": -0.7}}, "shares_within_0.3_eV_of_the_valence_band_top_percent": {"S 3p": 72, "Sb 5s": 10, "Pa 5f": 9, "Pa 6d": 3, "Sb 5p": 3, "the rest": 3}, "shares_within_0.3_eV_of_the_conduction_band_bottom_percent": {"Pa 5f": 84, "Sb 5p": 8, "S 3p": 4, "Pa 6d": 1, "the rest": 2}, "shares_of_the_highest_filled_state_percent": {"S 3p": 61, "Sb 5s": 13, "Pa 5f": 12, "Sb 5p": 8, "Pa 6d": 2, "the rest": 4}, "shares_of_the_lowest_empty_state_percent": {"Pa 5f": 85, "Sb 5p": 6, "S 3p": 6, "Pa 6d": 1, "the rest": 2}}, "ground_state": {"method": "r²SCAN+rVV10", "program": "our DFT code", "energy_above_hull_meV_per_atom": 71, "magnetic_order": "none"}, "notes_on_the_results": {"notes": ["Part of Pa 6d lies far down, among the s bands, which pull its lower mark down to −12.3 eV, and can pull its centre too, which comes out at −4.73 eV, so neither is given as a value.", "Part of Sb 5p lies far down, among the s bands, which pull its lower mark down to −11.6 eV, and can pull its centre too, which comes out at −4.29 eV, so neither is given as a value."]}, "run_times": {"this_property": ["Our DFT code, r²SCAN+rVV10 single point with density of states (10 atoms, 5×5×5 k-mesh, 10×10×10 k-mesh for the density of states): 29 s on 16 vCPUs (Intel Xeon)."]}}